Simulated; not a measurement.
{"formula": "Sr3Rh2", "space_group": "Cmmm", "property": "electric field gradients and quadrupole couplings", "method": {"name": "r²SCAN", "program": "dft", "known_error": "In our tests on 74 crystals, none a known magnet or with a U, 83 quadrupole couplings lay typically 10% from the measured ones, but small ones can be far off, and in four salts with nearly degenerate d orbitals Fe's Mössbauer splittings were mostly 1.6 to 3 times too large."}, "notes": ["The gradients are for atoms at rest. Vzz is the tensor's principal value of largest size. A coupling is the size of eQVzz/h, for the isotope's tabulated quadrupole moment Q (Stone, IAEA, INDC(NDS)-0833, 2021). A site's number counts its element's sites in the structure's order.", "The gradients are those of the magnetic state, whose order, uneven filling of the orbitals or slight distortion can give a site a gradient or an asymmetry that the structure's symmetry forbids. Where it makes a site's atoms differ, the largest is given. An NQR line leaves out the hyperfine field of that order, which would split it."], "caution": "Some of these results are doubtful; see the notes after them.", "values": {"sites": {"Sr1": {"Vzz_1e21_V_per_m2": -7.18, "asymmetry": 0.23, "Vzz_axis": "along b (towards a neighbouring Rh)", "isotope": "87Sr", "quadrupole_coupling_size_MHz": 53.0, "highest_NQR_line_MHz": 8.79}, "Sr2": {"Vzz_1e21_V_per_m2": -4.5, "asymmetry": 0.52, "Vzz_axis": "along c", "isotope": "87Sr", "quadrupole_coupling_size_MHz": 33.2, "highest_NQR_line_MHz": 5.4}, "Rh": {"Vzz_1e21_V_per_m2": 4.75, "asymmetry": 0.04}}}, "structure": {"cell": {"a": 4.528, "b": 15.235, "c": 4.704}, "sites": [["Sr", "2a", 0, 0, 0], ["Sr", "4j", 0, 0.3442, 0.5], ["Rh", "4i", 0, 0.2191, 0]], "relaxed_in": "r²SCAN", "starting_structure": "a calculated one from the Alexandria database"}, "ground_state": {"method": "r²SCAN", "program": "dft", "energy_above_hull_meV_per_atom": 32, "magnetic_order": "ferromagnetic"}, "notes_on_the_results": {"notes": ["At Rh, a coarser mesh of k-points may change the gradient by up to a quarter, or by 0.04 × 10²¹ V/m² where it is small.", "The remaining notes are on the crystal's structure and ground state.", "DFT often gives a metal weak moments that the real one lacks, so this one's may not be real."]}, "run_times": {"this_property": ["r²SCAN single point with electric field gradients, 2 runs (5 atoms, spin-polarised): 57 s (1,200 k-points) and 91 s (2,496 k-points) on 16 vCPUs (AMD EPYC)."]}}